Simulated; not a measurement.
{"material": "amorphous SiO₂/largely crystalline HfO₂ with an oxide layer of 75% Ti and 25% Pm", "family": "dipole layers between amorphous silica and largely crystalline hafnia", "design": {"dopant": "Ti", "codopant": "Pm", "share": 25}, "added_cations_1e14_per_cm2": {"Pm": 1.81, "Ti": 5.44}, "method": "Learned potentials made this structure. NEP89 quenched the two films, and PET-MAD relaxed them, and then, with every mass set to 25 u, melted the middle of the stack at 5000 K, held it at 3200 K for 4.5 ps, cooled it to 1400 K in 9 ps and then to 100 K, and relaxed it. r²SCAN in our DFT code at 500 eV (PAW, Γ point, dipole correction) then relaxed it for up to 12 steps, towards 0.12 eV/Å. Atoms tagged 0 stayed where the potentials put them, and those tagged 2 moved as one body. The undoped stacks' and crystalline oxides' values were calculated beforehand in our DFT code, with the same PAW files. A threshold shift is the vacuum step of a blank, which is the same stack with a layer of HfO₂, less this stack's. The learned potential is poor for open 4f shells, so it melted La in place of Pm, and only the DFT relaxation tells the two apart. There Pm is trivalent, with its 4f electrons held in the core, so their levels are left out of the gap.", "check_against_measurements": "This method missed its check: for six elements, differences between mean shifts were 0.32 V off, where 0.25 was allowed and predicting no change gives 0.44. That supports a large change's direction, and not its size. The other quantities are unchecked. No measured shift was compared for Pm. Measured with Ti alone, in other stacks: about +0.25 V for 1 nm of its oxide (Maeng et al., Applied Physics Letters 96, 082905, 2010).", "limits": "There is no silicon channel, gate metal or fixed charge, and the layer was put at the interface by hand. The potentials have no explicit long-range electrostatics. PET-MAD's energies favour large dipoles more than r²SCAN's do, so it probably exaggerates differences between layers. The slab's free faces can set its gap. The melt's height is fixed by an assumed volume for each oxide, which the added thickness mostly repeats.", "note": "This is one small glass. Its step scatters from glass to glass by 0.6 to 1.2 V, depending on the layer, so only the mean of many is a prediction. A state's shares are as our DFT code divides it among the atoms, and another division would give other shares.", "caution": "Some of these results are doubtful; see the notes after them.", "zero_of_the_shifts": "The blank only adds HfO₂ to HfO₂, which should shift nothing, yet its vacuum step lies 0.26 ± 0.05 V from that of the stack with no layer, for an unknown cause. So the zero of these shifts is unsure by about that much, and those from the blank were mostly more negative than the measured ones. This layer's mean shift is negative from the blank and positive from the stack with no layer, so the calculation doesn't show which way it moves a threshold.", "threshold_shift_of_all_cells_V": {"mean": -0.133, "standard_error": 0.073, "cells": 127, "mean_from_the_stack_with_no_layer": 0.135}, "r2SCAN": {"vacuum_step_hafnia_less_silica_eV": -2.071, "slab_gap_eV": 3.071, "highest_filled_state_shares": {"Si": 0.0, "O": 0.93, "Hf": 0.04, "Ti": 0.0, "Pm": 0.02}, "lowest_empty_state_shares": {"Si": 0.0, "O": 0.21, "Hf": 0.04, "Ti": 0.75, "Pm": 0.0}, "threshold_shift_V": 0.666, "largest_force_left_eV_per_angstrom": 0.084, "dopants": {"Pm": {"effective_coordination_number": 6.34, "oxygen_bond_angstrom": 2.447, "share_of_its_oxygens_on_Si": 0.08, "share_of_its_oxygens_on_Hf": 0.75}, "Ti": {"effective_coordination_number": 4.52, "oxygen_bond_angstrom": 1.891, "share_of_its_oxygens_on_Si": 0.27, "share_of_its_oxygens_on_Hf": 0.69}}, "Si_O_Si_bridges": 44, "oxygens_on_one_Si": 8, "O_O_bonds": 0}, "structure_from_the_learned_potentials": {"cell_angstrom": [10.5, 10.5, 29.0], "elements": "Si O Si O O Si Si O Si O O O O Si O Si O O O O Si O Si O O Si Si Si O O O O Si O O Si O O O Si O O O Si O Si O O O O O O O Si Si O O O O O O O Si Si Si O Si O O Si O O O Hf O O O Hf Hf O Hf O O O O O O O O O O Hf O O O Hf O O O Hf O O O O O Hf O O O Hf O Hf O Hf Hf O Hf O O O O O Hf Hf O Hf Hf O O O Hf O Hf Hf O O Hf O O O Hf O Hf Hf Ti O Ti O O O Pm O Ti O Pm O O Ti O O O O O O Ti Ti O", "tags": "00001100011011111111101000011110101011010100110101001100111000000000110012211121221212212221111111212211222122122122121112221111221221122122211111111111111111111111111", "positions_angstrom": [[4.75, 7.036, 8.597], [2.42, 5.132, 5.851], [0.911, 1.338, 6.116], [9.968, 1.146, 5.347], [4.919, 0.553, 11.688], [7.186, 5.53, 9.224], [4.015, 5.354, 6.228], [6.361, 6.863, 8.807], [9.177, 10.267, 5.78], [10.072, 7.212, 9.412], [0.087, 10.12, 15.374], [8.077, 5.046, 7.949], [10.115, 6.159, 15.537], [3.736, 0.344, 10.547], [5.967, 4.619, 9.769], [0.893, 7.04, 12.767], [3.213, 4.47, 10.205], [10.084, 6.541, 11.96], [4.368, 0.854, 9.144], [1.219, 9.202, 9.557], [1.923, 4.895, 9.283], [4.184, 5.686, 7.837], [3.555, 7.86, 11.307], [8.884, 2.545, 8.061], [4.571, 6.675, 5.44], [6.017, 2.934, 6.203], [1.333, 4.062, 6.444], [6.054, 1.659, 11.293], [4.423, 7.771, 12.678], [7.393, 1.78, 12.135], [2.184, 0.84, 10.705], [9.097, 10.41, 7.42], [9.865, 5.995, 10.455], [2.568, 8.235, 5.459], [9.383, 1.426, 13.864], [8.727, 3.839, 7.088], [0.185, 10.06, 11.951], [6.79, 1.269, 9.868], [7.56, 3.459, 5.999], [8.008, 2.255, 13.528], [10.188, 4.301, 6.451], [4.957, 5.311, 12.168], [1.618, 2.688, 5.61], [0.97, 7.788, 8.812], [1.98, 6.511, 8.881], [0.786, 10.461, 10.52], [4.386, 8.223, 7.536], [5.06, 2.926, 11.307], [6.209, 0.022, 7.455], [10.026, 0.759, 9.827], [0.701, 8.116, 7.277], [10.209, 9.089, 5.259], [0.482, 4.83, 10.095], [4.744, 4.423, 10.818], [6.171, 10.5, 5.825], [0.667, 1.459, 7.715], [8.296, 5.602, 10.404], [3.636, 9.258, 10.59], [4.213, 6.962, 10.123], [5.818, 1.536, 5.364], [7.659, 10.104, 5.249], [1.819, 3.884, 7.966], [4.148, 8.184, 5.914], [5.887, 1.155, 8.565], [1.2, 8.951, 5.973], [4.926, 4.071, 5.811], [9.696, 1.158, 8.305], [5.078, 9.391, 5.324], [3.894, 5.826, 14.57], [4.894, 6.373, 13.378], [1.77, 10.483, 5.985], [5.759, 2.565, 7.774], [3.586, 9.5, 18.224], [4.391, 2.454, 23.326], [0.39, 9.458, 21.738], [1.872, 5.955, 18.3], [4.976, 0.768, 16.33], [5.252, 9.3, 19.627], [7.057, 7.704, 22.223], [1.998, 2.192, 18.027], [4.393, 5.953, 23.325], [3.248, 0.705, 23.748], [1.934, 7.158, 15.96], [5.69, 7.703, 23.696], [6.924, 6.03, 17.994], [0.393, 5.956, 21.738], [5.641, 9.457, 21.74], [7.182, 2.62, 18.297], [0.438, 4.204, 23.693], [8.167, 2.454, 21.935], [8.169, 5.955, 21.933], [0.45, 5.826, 19.683], [4.3, 5.726, 17.714], [6.758, 7.668, 20.062], [1.692, 4.102, 20.009], [2.944, 4.177, 18.201], [1.02, 8.839, 17.702], [1.47, 0.661, 20.109], [8.497, 4.205, 23.746], [5.497, 5.946, 19.549], [5.638, 2.456, 21.739], [3.249, 7.705, 23.747], [0.208, 3.774, 14.986], [1.216, 7.722, 20.139], [0.388, 2.453, 21.735], [9.642, 2.453, 23.322], [3.246, 4.205, 23.751], [4.764, 7.816, 16.444], [5.688, 4.203, 23.695], [9.645, 9.454, 23.326], [6.984, 0.687, 20.055], [9.642, 5.953, 23.323], [0.441, 0.706, 23.695], [5.642, 2.628, 19.655], [1.806, 4.205, 22.222], [2.919, 9.455, 21.936], [8.386, 4.371, 18.459], [5.641, 5.954, 21.738], [1.516, 5.726, 13.478], [8.548, 8.153, 16.639], [4.359, 4.238, 19.823], [8.499, 0.706, 23.75], [4.393, 9.455, 23.325], [7.056, 0.705, 22.224], [8.967, 9.089, 19.188], [0.437, 9.508, 19.527], [3.104, 7.591, 17.644], [4.536, 0.844, 19.566], [2.916, 2.455, 21.937], [2.92, 5.954, 21.936], [3.602, 0.95, 17.796], [5.689, 0.706, 23.697], [1.805, 0.704, 22.221], [0.104, 8.161, 15.965], [9.596, 4.159, 20.085], [8.168, 9.455, 21.942], [1.807, 7.704, 22.222], [6.618, 9.299, 18.116], [8.498, 7.702, 23.749], [0.44, 7.706, 23.694], [7.055, 4.204, 22.222], [6.905, 4.34, 20.076], [6.305, 2.413, 16.395], [0.421, 2.497, 19.567], [5.17, 5.931, 15.906], [2.492, 4.246, 16.232], [8.02, 0.227, 18.579], [8.303, 3.796, 16.309], [0.402, 8.176, 13.836], [4.606, 2.776, 17.825], [6.531, 9.375, 15.521], [10.199, 3.461, 17.905], [9.83, 10.026, 13.607], [2.022, 7.51, 11.682], [10.123, 1.8, 16.239], [6.883, 1.818, 14.604], [4.216, 7.551, 19.571], [1.528, 5.394, 15.263], [5.732, 4.229, 15.882], [8.312, 3.853, 13.522], [9.338, 6.357, 18.616], [8.24, 9.39, 13.891], [7.868, 0.687, 16.8], [9.781, 0.906, 18.764], [9.172, 4.645, 14.949], [7.961, 7.661, 18.297], [6.169, 6.688, 14.375]]}, "structure_after_r2SCAN": {"cell_angstrom": [10.5, 10.5, 29.0], "elements": "Si O Si O O Si Si O Si O O O O Si O Si O O O O Si O Si O O Si Si Si O O O O Si O O Si O O O Si O O O Si O Si O O O O O O O Si Si O O O O O O O Si Si Si O Si O O Si O O O Hf O O O Hf Hf O Hf O O O O O O O O O O Hf O O O Hf O O O Hf O O O O O Hf O O O Hf O Hf O Hf Hf O Hf O O O O O Hf Hf O Hf Hf O O O Hf O Hf Hf O O Hf O O O Hf O Hf Hf Ti O Ti O O O Pm O Ti O Pm O O Ti O O O O O O Ti Ti O", "tags": "00001100011011111111101000011110101011010100110101001100111000000000110012211121221212212221111111212211222122122122121112221111221221122122211111111111111111111111111", "positions_angstrom": [[4.75, 7.036, 8.597], [2.42, 5.132, 5.851], [0.911, 1.338, 6.116], [9.968, 1.146, 5.347], [4.947, 0.54, 11.7], [7.198, 5.535, 9.218], [4.015, 5.354, 6.228], [6.361, 6.863, 8.807], [9.177, 10.267, 5.78], [10.098, 7.213, 9.473], [0.296, 9.857, 15.456], [8.077, 5.046, 7.949], [10.366, 5.851, 15.637], [3.742, 0.312, 10.589], [5.989, 4.584, 9.703], [0.998, 6.793, 12.811], [3.246, 4.448, 10.191], [10.156, 6.381, 12.013], [4.386, 0.788, 9.174], [1.261, 9.189, 9.555], [1.943, 4.889, 9.276], [4.184, 5.686, 7.837], [3.602, 7.79, 11.374], [8.884, 2.545, 8.061], [4.571, 6.675, 5.44], [6.017, 2.934, 6.203], [1.333, 4.062, 6.444], [6.114, 1.606, 11.306], [4.498, 7.66, 12.734], [7.444, 1.634, 12.186], [2.187, 0.827, 10.722], [9.097, 10.41, 7.42], [9.888, 5.957, 10.472], [2.568, 8.235, 5.459], [9.529, 1.158, 13.938], [8.727, 3.839, 7.088], [0.241, 9.925, 11.965], [6.816, 1.26, 9.858], [7.56, 3.459, 5.999], [8.152, 1.978, 13.58], [10.188, 4.301, 6.451], [5.061, 5.267, 12.091], [1.618, 2.688, 5.61], [0.97, 7.788, 8.812], [1.984, 6.506, 8.88], [0.799, 10.425, 10.535], [4.386, 8.223, 7.536], [5.147, 2.893, 11.295], [6.209, 0.022, 7.455], [10.043, 0.728, 9.831], [0.701, 8.116, 7.277], [10.209, 9.089, 5.259], [0.498, 4.799, 10.076], [4.792, 4.366, 10.767], [6.171, 10.5, 5.825], [0.667, 1.459, 7.715], [8.307, 5.606, 10.406], [3.587, 9.239, 10.774], [4.233, 6.986, 10.121], [5.818, 1.536, 5.364], [7.659, 10.104, 5.249], [1.819, 3.884, 7.966], [4.148, 8.184, 5.914], [5.887, 1.155, 8.565], [1.2, 8.951, 5.973], [4.926, 4.071, 5.811], [9.696, 1.158, 8.305], [5.078, 9.391, 5.324], [4.074, 5.585, 14.533], [5.029, 6.251, 13.353], [1.77, 10.483, 5.985], [5.759, 2.565, 7.774], [3.918, 9.17, 18.324], [4.768, 2.119, 23.398], [0.768, 9.123, 21.81], [2.224, 5.639, 18.374], [5.352, 0.408, 16.466], [5.593, 8.97, 19.704], [7.434, 7.369, 22.295], [2.355, 1.896, 18.091], [4.771, 5.618, 23.397], [3.625, 0.37, 23.82], [2.184, 6.848, 16.027], [6.067, 7.368, 23.767], [7.297, 5.684, 18.1], [0.77, 5.621, 21.809], [6.018, 9.122, 21.811], [7.503, 2.308, 18.373], [0.815, 3.869, 23.764], [8.544, 2.119, 22.006], [8.546, 5.62, 22.004], [0.819, 5.504, 19.758], [4.648, 5.429, 17.745], [7.121, 7.338, 20.132], [2.056, 3.77, 20.063], [3.294, 3.866, 18.225], [1.34, 8.536, 17.758], [1.846, 0.327, 20.171], [8.874, 3.87, 23.817], [5.843, 5.616, 19.606], [6.016, 2.121, 21.811], [3.626, 7.37, 23.819], [0.464, 3.437, 15.082], [1.591, 7.397, 20.207], [0.765, 2.118, 21.807], [10.02, 2.118, 23.394], [3.624, 3.87, 23.822], [5.057, 7.52, 16.479], [6.066, 3.868, 23.767], [10.023, 9.118, 23.398], [7.382, 0.36, 20.134], [10.019, 5.618, 23.395], [0.818, 0.37, 23.766], [5.986, 2.307, 19.727], [2.183, 3.87, 22.294], [3.296, 9.12, 22.007], [8.739, 4.028, 18.558], [6.019, 5.619, 21.81], [1.613, 5.474, 13.52], [8.834, 7.864, 16.735], [4.717, 3.922, 19.878], [8.877, 0.371, 23.822], [4.77, 9.12, 23.396], [7.433, 0.37, 22.296], [9.322, 8.749, 19.283], [0.793, 9.18, 19.588], [3.427, 7.28, 17.699], [4.911, 0.515, 19.634], [3.294, 2.12, 22.009], [3.297, 5.618, 22.007], [3.938, 0.614, 17.882], [6.066, 0.371, 23.769], [2.183, 0.369, 22.292], [0.364, 7.886, 16.029], [9.972, 3.822, 20.148], [8.545, 9.12, 22.014], [2.185, 7.37, 22.293], [6.955, 8.971, 18.199], [8.876, 7.367, 23.821], [0.817, 7.371, 23.766], [7.432, 3.87, 22.293], [7.269, 4.004, 20.165], [6.596, 2.163, 16.469], [0.798, 2.156, 19.604], [5.377, 5.648, 15.843], [2.796, 4.003, 16.277], [8.39, -0.126, 18.659], [8.571, 3.412, 16.375], [0.566, 7.925, 13.913], [4.935, 2.457, 17.885], [6.855, 9.116, 15.743], [10.502, 3.071, 17.958], [9.993, 9.767, 13.678], [2.103, 7.311, 11.74], [10.281, 1.478, 16.279], [7.071, 1.501, 14.681], [4.575, 7.216, 19.632], [1.771, 5.11, 15.308], [6.011, 3.968, 15.902], [8.513, 3.571, 13.637], [9.703, 6.026, 18.698], [8.419, 9.138, 14.01], [8.212, 0.374, 16.875], [10.152, 0.547, 18.806], [9.442, 4.313, 15.034], [8.31, 7.305, 18.408], [6.325, 6.474, 14.337]]}, "notes_on_the_results": {"known_limit": "Where our DFT code holds a lanthanide's 4f shell in the core, it uses pslibrary's PAW files with an added f projector. That projector was set by agreement with VASP, so a repeat in VASP isn't wholly independent. "}, "run_times": ["melt and quench of 2 cells with the learned potential PET-MAD, 64 runs (167 atoms): 2,032 to 8,424 s each on 4 vCPUs (AMD EPYC, Intel Xeon).", "r²SCAN relaxation in our DFT code, 128 runs (167 atoms): 123 to 1,285 s each on 16 vCPUs (AMD EPYC, Intel Xeon).", "HSE06 single point in our DFT code, 4 runs (167 atoms): 502 to 1,219 s each on 16 vCPUs (AMD EPYC, Intel Xeon)."]}